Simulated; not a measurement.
{"formula": "PtAu", "space_group": "Cmmm", "property": "electric field gradients and quadrupole couplings", "method": {"name": "r²SCAN", "program": "dft", "known_error": "These runs use's own PAW data, which differ from the ground state's."}, "notes": ["The gradients are for atoms at rest. Vzz is the tensor's principal value of largest size. A coupling is the size of eQVzz/h, for the isotope's tabulated quadrupole moment Q (Stone, IAEA, INDC(NDS)-0833, 2021).", "Spin–orbit coupling is left out, which can move the gradients at and beside Pt and Au. In our tests it moved some heavy elements' by next to nothing, and Bi's in Bi₂Se₃ by over half.", "We haven't compared a gradient at Pt with measurement, so the known error doesn't cover it."], "caution": "Some of these results are doubtful; see the notes after them.", "structure": {"cell": {"a": 2.787, "b": 4.853, "c": 4.878}, "sites": [["Pt", "2a", 0, 0, 0], ["Au", "2c", 0.5, 0, 0.5]], "relaxed_in": "r²SCAN", "starting_structure": "a calculated one from the Alexandria database"}, "values": {"sites": {"Pt": {"Vzz_1e21_V_per_m2": -7.58, "asymmetry": 0.07}, "Au": {"Vzz_1e21_V_per_m2": 3.82, "asymmetry": 0.45, "Vzz_axis": "along b", "isotope": "197Au", "quadrupole_coupling_size_MHz": 50.6, "highest_NQR_line_MHz": 26.1}}}, "ground_state": {"method": "r²SCAN", "program": "dft", "energy_above_hull_meV_per_atom": 37, "magnetic_order": "none"}, "notes_on_the_results": {"notes": ["By Löwdin's projections in the DFT code, Au's d orbitals hold 9.73 electrons, and dxy + dx²−y² − (dxz + dyz)/2 − dz² is −0.05, with z along the axis of Vzz. These counts move charge from anions to cations, so they compare only between sites with like neighbours, and to about 0.03 electron. A positive imbalance makes Vzz more positive, but uneven p orbitals, which aren't counted, often outweigh it.", "The gradient at Pt is what is left of large parts that cancel.", "The gradient at Au is less sure than the known error says. Those of linear gold(I) were 11 to 38% too small, and those of square-planar gold(III) up to 1.9 mm/s off, most of all where the measured one is near zero.", "At Pt, a coarser mesh of k-points may change the gradient by up to a quarter, or by 0.04 × 10²¹ V/m² where it is small.", "The remaining notes are on the crystal's structure and ground state.", "Another structure of this formula, one from the Materials Project in space group R-3m, lies 13 meV per atom below the crystal."]}, "run_times": {"this_property": ["r²SCAN single point with electric field gradients (2 atoms, 30,720 k-points): 1.7 min on 4 vCPUs (Intel Xeon).", "r²SCAN single point with electric field gradients on a coarser k-mesh as a check (2 atoms, 11,520 k-points): 26 s on 4 vCPUs (Intel Xeon).", "r²SCAN single point (2 atoms, 6,912 k-points): 13 s on 4 vCPUs (AMD EPYC).", "Together these used 9.3 vCPU-minutes."]}}